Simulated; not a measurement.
{"formula": "Tl3Fe2Cl9", "space_group": "P-3m1", "property": "altermagnetism and spin splitting", "method": {"name": "r²SCAN+U+rVV10 (U = 2.5 eV on Fe)", "program": "dft", "known_error": "Its classing of a given order agreed with a second analysis for all 137 antiferromagnets in our tests, so it is as sure as the calculated order and structure."}, "notes": ["The values leave out spin–orbit coupling.", "The remaining notes are on the crystal's structure and ground state.", "In our tests on five chlorides and bromides, the gap in r²SCAN with a U was up to 1.5 eV too narrow.", "r²SCAN+U+rVV10 can choose the wrong magnetic order, or give one to a crystal that really has none."], "caution": "The crystal's structure or ground state is in some doubt; see the notes after the results.", "values": {"is_altermagnet": false, "largest_spin_moment_within_a_sphere_μB": 3.96}, "structure": {"cell": {"a": 6.851, "c": 8.466}, "sites": [["Tl", "1a", 0, 0, 0], ["Tl", "2d", "1/3", "2/3", 0.3464], ["Fe", "2d", "1/3", "2/3", 0.8159], ["Cl", "3e", 0.5, 0, 0], ["Cl", "6i", 0.1693, 0.8307, 0.6752]], "relaxed_in": "r²SCAN+U+rVV10 (U = 2.5 eV on Fe)", "starting_structure": "a calculated one from the Alexandria database"}, "ground_state": {"method": "r²SCAN+U+rVV10", "program": "dft", "energy_above_hull_meV_per_atom": 0, "magnetic_order": "antiferromagnetic"}, "notes_on_the_results": {"notes": ["In the calculated order, spins are opposed in all of the Fe–Fe pairs at 5.04 Å and in all at 6.65 Å. The real crystal's pattern can be another.", "It isn't an altermagnet, since an inversion takes one spin's atoms to the other's, which makes the two spins' bands the same at every k-point. None of the orders that were searched is one.", "The remaining notes are on the crystal's structure and ground state.", "The crystal's strongest bonds, judged by their lengths, formed layers before its relaxation, and now form a three-dimensional network."]}}